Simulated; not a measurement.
{"formula": "Zr3Sn", "space_group": "Pm-3n", "property": "surface energy and work function", "of": {"face": "(1 0 0)", "terminations": ["Zr2Sn, with Zr at 1.41 Å beneath it as cut", "Zr, with Zr2Sn at 1.41 Å beneath it as cut"]}, "method": {"name": "r²SCAN on a slab", "program": "dft", "known_error": "In our r²SCAN tests on four faces of Fe and Ni, work functions were 0.25 to 1.0 eV too low, and Fe's mean surface energy matched measurement; other magnets' are untested."}, "notes": ["The slab was started in the crystal's magnetic order, and no other was tried at the face.", "The surface stress is rough: in our test on one face of a metal, it went from 0.8 to 1.9 N/m with the mesh and the thickness.", "The cut breaks 28.3 Zr–Zr (2.82 to 3.45 Å) and 18.9 Zr–Sn (3.15 Å) bonds per nm², for the two new faces together.", "The slab's two sides differ, so its energy and stress are their means, and any pair of numbers is in the order of the terminations.", "The slab is bare and stoichiometric. A learned potential (PET-OMat) chose its cut and starting positions, from which r²SCAN relaxed it, with its middle held. A reconstruction may have been missed, and no other thickness was tried.", "The values leave out spin–orbit coupling."], "caution": "The crystal's structure or ground state is in some doubt; see the notes after the results.", "structure": {"cell": {"a": 5.637}, "sites": [["Zr", "6c", 0.25, 0, 0.5], ["Sn", "2a", 0, 0, 0]], "relaxed_in": "r²SCAN", "starting_structure": "a calculated one from the Materials Project", "slab": {"atoms": 16, "thickness_A": 11.3, "surface_cell": {"a": 5.64, "b": 5.64, "gamma": 90.0}}}, "values": {"mean_surface_energy_J_per_m2": 1.58, "work_function_eV": [3.69, 3.24], "mean_tensile_surface_stress_averaged_over_directions_N_per_m": 1.7, "outer_atoms_move_out_from_slab_middle_A": [{"Zr": -0.16, "Sn": -0.01}, {"Zr": -0.11}]}, "ground_state": {"method": "r²SCAN", "program": "dft", "energy_above_hull_meV_per_atom": 24, "magnetic_order": "ferromagnetic"}, "notes_on_the_results": {"notes": ["Another cut of this face gives 1.56 J/m².", "The remaining notes are on the crystal's structure and ground state.", "DFT often gives a metal weak moments that the real one lacks, so this one's may not be real."]}, "run_times": {"this_property": ["The learned potential PET-OMat, first guess at the structure, which DFT may not use (8 atoms): 10 s on 4 vCPUs (AMD EPYC).", "The learned potential PET-OMat, screening and relaxations of candidate slabs, 3 runs (at most 96 atoms): from 35 s (1 face) to 1.7 min (8 faces) on 16 vCPUs, summing to 3.0 min.", "r²SCAN relaxation in a fixed cell, 5 runs (spin-polarised, cell with vacuum, 5 steps): from 51 s (16 atoms, 49 k-points) to 7.9 min (24 atoms, 35 k-points) on 16 vCPUs, summing to 15 min.", "r²SCAN single point, 6 runs (spin-polarised): from 28 s (16 atoms, 588 k-points) to 5.2 min (24 atoms, 70 k-points, cell with vacuum) on 16 vCPUs (AMD EPYC), summing to 15 min.", "r²SCAN single point, 3 runs (8 atoms, spin-polarised): from 56 s (1,200 k-points) to 4.3 min (1,218 k-points) on 4 vCPUs (AMD EPYC), summing to 7.5 min.", "Together these used 9.3 vCPU-hours.", "These runs were for 5 cuts of its faces together."]}}